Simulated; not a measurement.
{"formula": "Zr3PdS", "space_group": "Cmcm", "property": "electric field gradients and quadrupole couplings", "method": {"name": "r²SCAN", "program": "dft", "known_error": "In our tests on 74 crystals, 83 quadrupole couplings of various elements lay typically 10% from the measured ones, and within 25% four times in five, though small ones can be far off."}, "notes": ["The gradients are for atoms at rest. Vzz is the tensor's principal value of largest size. A coupling is the size of eQVzz/h, for the isotope's tabulated quadrupole moment Q (Stone, IAEA, INDC(NDS)-0833, 2021). A site's number counts its element's sites in the structure's order."], "caution": "Some of these results are doubtful; see the notes after them.", "values": {"sites": {"Zr1": {"Vzz_1e21_V_per_m2": 3.37, "asymmetry": 0.86, "isotope": "91Zr", "quadrupole_coupling_size_MHz": 14.3, "highest_NQR_line_MHz": 3.88}, "Zr2": {"Vzz_1e21_V_per_m2": 1.56, "asymmetry": 0.98, "isotope": "91Zr", "quadrupole_coupling_size_MHz": 6.65, "highest_NQR_line_MHz": 1.76}, "Pd": {"Vzz_1e21_V_per_m2": null}, "S": {"Vzz_1e21_V_per_m2": 0.98, "asymmetry": 0.46, "Vzz_axis": "along a", "isotope": "33S", "quadrupole_coupling_size_MHz": 1.64, "highest_NQR_line_MHz": 0.848}}}, "structure": {"cell": {"a": 3.588, "b": 11.621, "c": 9.476}, "sites": [["Zr", "4c", 0, 0.0689, 0.25], ["Zr", "8f", 0, 0.3551, 0.066], ["Pd", "4c", 0, 0.7488, 0.25], ["S", "4a", 0, 0, 0]], "relaxed_in": "r²SCAN", "starting_structure": "a calculated one from the Open Quantum Materials Database"}, "ground_state": {"method": "r²SCAN", "program": "dft", "energy_above_hull_meV_per_atom": 12, "magnetic_order": "none"}, "notes_on_the_results": {"notes": ["In 10²¹ V/m², Vzz comes out as −11.8 (asymmetry 0.58) at Pd. That isn't given as a value, since it's what is left of large parts that cancel, on which our codes have disagreed.", "By Löwdin's projections, S's p orbital along the axis of Vzz holds 1.51 electrons, and the two across it 1.51 each on average. These counts move charge from anions to cations, so they compare only between sites with like neighbours, and to about 0.03 electron. In our tests an imbalance of under 0.2 electron followed the gradient poorly.", "At Zr1 and Zr2, a coarser mesh of k-points may change the gradient by up to a quarter, or by 0.04 × 10²¹ V/m² where it is small.", "Where the asymmetry is near 1, Vzz's sign and axis say little."]}, "run_times": {"this_property": ["r²SCAN single point with electric field gradients, 2 runs (10 atoms): 11 s (960 k-points) and 24 s (2,160 k-points) on 16 vCPUs (AMD EPYC).", "r²SCAN single point (10 atoms, 450 k-points): 35 s on 4 vCPUs (AMD EPYC).", "Together these used 12 vCPU-minutes."]}}